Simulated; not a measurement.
{"formula": "Cu2MgSiTeSe3", "space_group": "Cm", "property": "point defect", "of": {"defect": "Si vacancy"}, "method": {"name": "HSE06 supercell at one k-point, with the atoms held where r²SCAN left them after a search in PBEsol, and corrected for its size", "program": "VASP 6.6.1, with our DFT code for the band gap and the permittivities, and pydefect 0.10.1 for the correction"}, "notes": ["Charges from +2 to −4 were calculated, in a supercell of 48 atoms whose images lie 10.7 Å apart. There, at one mean-value k-point, away from Γ, VASP relaxed 48 defect structures with PBEsol, and then, with r²SCAN, the best at each charge that the defect held. A relaxation stops, often at its first step in the second functional, once it is predicted to gain under 4 meV more in the first or 8 meV in the second, and that gain is counted. One that runs out of steps may have up to 50 meV left. The size correction (after Kumagai and Oba) uses a static permittivity of 9.5 to 10.0 by axis.", "The remaining notes are on the crystal's structure and ground state.", "r²SCAN puts Cu's and Ag's filled d levels too high, so such a compound's gap is typically 0.6 to 1.1 eV too narrow, and can close."], "caution": "Some of these results are doubtful; see the notes after them.", "structure": {"cell": {"a": 8.221, "b": 8.182, "c": 6.846, "beta": 125.95}, "sites": [["Cu", "4b", 0, 0.2374, 0], ["Mg", "2a", 0.4959, 0, 0.4671], ["Si", "2a", 0.9797, 0, 0.4823], ["Te", "2a", 0.3571, 0, 0.7535], ["Se", "2a", 0.885, 0, 0.7397], ["Se", "4b", 0.3611, 0.2746, 0.2292]], "relaxed_in": "r²SCAN", "starting_structure": "a calculated one from the Open Quantum Materials Database"}, "values": {"host_band_gap_eV": 1.78, "stable_charges": null, "transition_levels": [{"charges": "+2/+1", "above_valence_band_eV": null, "below_conduction_band_eV": null}, {"charges": "+1/-1", "above_valence_band_eV": null, "below_conduction_band_eV": null}, {"charges": "-1/-2", "above_valence_band_eV": null, "below_conduction_band_eV": null}, {"charges": "-2/-3", "above_valence_band_eV": 1.51, "below_conduction_band_eV": 0.27}]}, "ground_state": {"method": "r²SCAN", "program": "our DFT code", "energy_above_hull_meV_per_atom": 49, "magnetic_order": "none"}, "notes_on_the_results": {"notes": ["VASP then ran HSE06 on seven of the defect's structures and on the perfect cell, with the atoms held. Those are the states that were stable in r²SCAN or might become so, and the hybrid hasn't tested any other charge. The valence-band top is the perfect cell's highest level, moved by r²SCAN's step from its k-point to the true top, and the gap of 1.8 eV is HSE06's by our DFT code. These values leave out spin–orbit coupling, which narrows the ground state's gap by 0.04 eV.", "The study in r²SCAN has these doubts. The closed shell at a charge of 0 came out unstable beside a stable open one, from whose structure it wasn't started. So a lower form or spin of it may have been missed, and its energy and levels aren't settled. That charge may be the lowest in mid-gap, so the energy there isn't settled. The closed shell at a charge of −4 didn't come out stable, but may be, since in r²SCAN the size correction and the valence-band top's move to HSE06's come to over two thirds of its level's height. The hybrid ran only on its structures, so a level beside a charge of 0 isn't settled here either.", "A hybrid can put a charge's structures and spins in another order than r²SCAN does, and tends to favour bonds between anions. So any other one that r²SCAN had relaxed was to be repeated too, if by r²SCAN's differences of energy it would come within 0.2 eV of being stable in HSE06, or within 0.8 eV where it has more such bonds than r²SCAN's choice. That added two runs, at a charge of 0 and −2, but none of them changes the stable states.", "The level (−2/−3) lies 1.51 eV above the valence-band top and 0.27 eV below the conduction-band bottom.", "At a charge of −3, with one unpaired electron and 39% of the atoms' spin on one Te, its 3 nearest Se (at first 2.31 Å away) move by under 0.05 Å on average, and its nearest Te (at first 2.51 Å away) moves about 0.15 Å inwards. At a charge of −2, with two unpaired electrons and 46% of the atoms' spin on one Te and two Se, its 3 nearest Se (at first 2.31 Å away) move by under 0.05 Å on average, and its nearest Te (at first 2.51 Å away) moves about 0.15 Å inwards. At a charge of −1, with one unpaired electron and 35% of the atoms' spin on one Se, its 3 nearest Se (at first 2.31 Å away) move by up to 0.1 Å outwards and 0.6 Å inwards, and its nearest Te (at first 2.51 Å away) moves about 0.3 Å inwards, and one Se and one Te have formed a bond of 2.80 Å. At a charge of +1, with one unpaired electron and 75% of the atoms' spin on one Te and three Se, one Te atom nearby moves 2.5 Å, into the empty site, and then has 3 Se at 2.66 to 2.74 Å. At a charge of +2, one Te atom nearby moves 2.2 Å, into the empty site, and then has 3 Se at 2.61 to 2.66 Å.", "At a charge of +2 and 0 at least one starting structure didn't settle, or rearranged the whole cell, and is left out. At a charge of −2 or above, the vacancy's holes can bond the anions around it in many ways. So further starting structures brought those anions together, or moved one towards the empty site. The most promising new structures, if any, were also relaxed in r²SCAN, and count where it finds them clearly lower. A still lower one isn't ruled out. That near the conduction-band bottom, and at so high a charge, (−2/−3) may not lie in the gap at all, given the error of the correction for the cell's size.", "Each charge's spin was chosen at a k-point that splits degenerate levels, and in PBEsol unless another came close there, so a higher one may be the true one. At a charge of +1 and +2 it has in effect become Te on Si's site beside a vacancy of Te. No barrier to that change was calculated, so a plain vacancy may persist, with other levels. Only the nearest neighbours are listed, so longer bonds may be left out.", "Separate calculations, on this crystal or similar ones, suggest that, at a charge of 0, −1, −2, −3 or −4, the vacancy may have a lower structure than this search found, in which an atom of another element has left its own site for the empty one. So the values that this is estimated to change most aren't given, and others may be off by some tenths of an eV. The other values and notes are for the structures that were found, which may persist behind a barrier that wasn't calculated."], "on_the_method": {"known_error": "This sort of defect wasn't checked systematically, but donors' levels deeper than 0.1 eV were 0.3 eV from measured ones on average, and anion vacancies' 0.5 eV."}}, "run_times": {"this_property": ["Our DFT code, r²SCAN single point (8 atoms, 60 k-points): 10 s on 4 vCPUs (AMD EPYC).", "Our DFT code, HSE06 single point with band energies (8 atoms, 75 k-points, bands at 4 k-points): 1.7 min on 16 vCPUs (AMD EPYC).", "Our DFT code, r²SCAN single point with band energies (8 atoms, 5×5×5 k-mesh, bands at 4 k-points): 16 s on 4 vCPUs (AMD EPYC).", "Our DFT code, r²SCAN DFPT Γ-point phonons, permittivity and Born charges with their ground state (8 atoms, 128 k-points, 432-point k-mesh for the density and further k-points of its own for the field's response): 2.3 min on 16 vCPUs (AMD EPYC).", "pydefect, finite-size charge corrections, 54 runs: 2 to 5 s each on 4 vCPUs, summing to 2.1 min.", "Its runs, timed or not, include those on the perfect crystal, and the semilocal search for the defect's structures."]}}